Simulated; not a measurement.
{"formula": "Ni2TiAl", "space_group": "Fm-3m", "property": "relaxed structure and ground state", "method": {"name": "vdW-DF2", "program": "VASP 6.6.1", "in_general": "The crystal is relaxed with density functional theory in VASP, a plane-wave PAW code, using vdW-DF2, a nonlocal van der Waals functional, with spin. DFT starts from a learned potential's guess (PET-MAD or PET-OMat) where that lies near the starting structure, and from the starting structure too where the guess goes far. A few collinear magnetic orders are tried wherever a moment survives, and the relaxation keeps the starting symmetry unless such an order lowers it. All this is at 0 K, for perfectly ordered crystals, without zero-point energy, spin–orbit coupling or a Hubbard U. VASP gives the energies, forces and stresses, and our own optimiser moves the atoms and the cell, with the stress corrected for the finite cutoff."}, "structure": {"cell": {"a": 5.997}, "sites": [["Ni", "8c", 0.25, 0.25, 0.25], ["Ti", "4a", 0, 0, 0], ["Al", "4b", 0.5, 0.5, 0.5]], "relaxed_in": "vdW-DF2", "starting_structure": "a calculated one from the Materials Project", "before_relaxation": {"space_group": "Fm-3m", "cell": {"a": 5.845}, "sites": [["Ni", "8c", 0.25, 0.25, 0.25], ["Ti", "4a", 0, 0, 0], ["Al", "4b", 0.5, 0.5, 0.5]]}}, "values": {"volume_Å3_per_atom": 13.48, "density_g_per_cm3": 5.92, "formation_energy_eV_per_atom": -0.62, "band_gap_eV": 0.0, "magnetic_order": "none"}, "notes_on_the_results": {"notes": ["Relaxed Ni₂TiAl: space group Fm-3m, 4 atoms in the primitive cell, 13.48 Å³ per atom, 5.92 g/cm³", "Neighbours: Ni has 4 Ti at 2.60 Å, 4 Al at 2.60 Å and 6 Ni at 3.00 Å. Ti has 8 Ni at 2.60 Å and 6 Al at 3.00 Å. Al has 8 Ni at 2.60 Å and 6 Ti at 3.00 Å.", "Formation energy: −0.620 eV per atom, from ferromagnetic fcc Ni (space group Fm-3m), hcp Ti (space group P6_3/mmc) and fcc Al (space group Fm-3m).", "Magnetism: no moments. No lower state came from starting with parallel or opposed spins.", "Band gap (vdW-DF2): none, so it is a metal. The density of states at the Fermi level, averaged over about 0.1 eV, is 0.95 per eV per atom."]}, "run_times": {"this_calculation": ["VASP, vdW-DF2 single point, 16 runs (light settings): from 19 s (4 atoms, 432 k-points) to 4.2 min (8 atoms, 256 k-points, spin-polarised) on 16 vCPUs, summing to 20 min.", "The learned potential PET-OMat, finite-difference Hessian to precondition DFT's relaxation, 2 runs (4 atoms): 7 to 9 s each on 4 vCPUs (Intel Xeon).", "VASP, vdW-DF2 relaxation, 2 runs (4 atoms): 52 s (7×7×7 k-mesh, 2 steps) and 2.9 min (2,000 k-points, 4 steps) on 16 vCPUs.", "VASP, vdW-DF2 single point with band energies (4 atoms, 9×9×9 k-mesh, bands at 83 k-points): 56 s on 16 vCPUs (AMD EPYC).", "Together these used 6.7 vCPU-hours."]}}